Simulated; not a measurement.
{"formula": "ZrAu5", "space_group": "C2/m", "property": "Bader charges", "method": {"name": "r²SCAN, with Bader's analysis of the density", "program": "our DFT code", "known_error": "In our tests on over 100 crystals, our DFT code's and VASP's mean charges of an element differed by 0.01 e in the median, and by about 0.3 e at most, in perchlorates, where our DFT code's match a calculation with all the electrons."}, "notes": ["Sites are numbered by element in the order of the structure's list, and are given only where an element's atoms differ by 0.05 e or more.", "A Bader charge is not an oxidation state: in a salt it's usually smaller, and in an alloy it also counts how the atoms share the space.", "Our own script averages the atoms' charges, and gives any maximum of the density on a bond between two like atoms of a non-metal or metalloid to those atoms.", "Electrons between the atoms, as in an electride, count as an atom's unless the density has a maximum there.", "The values leave out spin–orbit coupling."], "caution": "The crystal's structure or ground state is in some doubt; see the notes after the results.", "values": {"mean_charges_e": {"Zr": 1.9, "Au": -0.38}, "charges_of_unlike_sites_e": {"Au1": -0.24, "Au2": -0.47, "Au3": -0.36}, "mean_basin_volumes_Å3": {"Zr": 12.8, "Au": 19.3}}, "structure": {"cell": {"a": 9.258, "b": 3.954, "c": 6.249, "beta": 106.85}, "sites": [["Zr", "2a", 0, 0, 0], ["Au", "2c", 0, 0, 0.5], ["Au", "4i", 0.3294, 0, 0.1644], ["Au", "4i", 0.3428, 0, 0.6717]], "relaxed_in": "r²SCAN", "starting_structure": "a calculated one from the Alexandria database"}, "ground_state": {"method": "r²SCAN", "program": "our DFT code", "energy_above_hull_meV_per_atom": 71, "magnetic_order": "none"}, "notes_on_the_results": {"notes": ["The remaining notes are on the crystal's structure and ground state.", "Another structure of this formula, one from Alexandria in space group P-62m, lies 17 meV per atom below the crystal."]}, "run_times": {"this_property": ["Our DFT code, r²SCAN single point with Bader charges (6 atoms, 972 k-points): 9 s on 16 vCPUs (AMD EPYC)."]}}